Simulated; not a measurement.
{"formula": "La2AgAuGe2", "space_group": "P3m1", "property": "orbital make-up of the electronic states", "method": {"name": "r²SCAN, with Löwdin's projections of the states", "program": "our DFT code", "known_error": "In our tests on 61 crystals, our DFT code and VASP agreed within 0.05 eV on a centre and 1 point on a share nine times in ten, but another choice of orbitals often changes a share by 10 to 60% of itself, and typically moves a centre by 0.1 eV, or by 0.3 for an early metal's d and 0.7 for a metal's p."}, "notes": ["Our DFT code projects the states on free atoms' orbitals, made orthogonal by Löwdin's method, and our own script averages over energy, so counts and shares are approximate.", "A shell's centre is the mean energy of the middle 80% of its filled states, over all its element's atoms, and its marks are the means around their 10% and 90% points. Its count includes its share of the bonds, so a formally empty shell has one too.", "Energies are from the Fermi level, and states are counted down to −12 eV, or −17 for La 5d, Ge 4s and Ge 4p. A shell may have gaps between its marks, so its centre is a mean and needn't be a level. Weight in a distant band can pull a mark far out, and the centre too.", "Densities of states are of both spins, and are converged to about 5%, except beside narrow peaks and in dips. Those at the Fermi level are averaged over about 0.1 eV, so beside a steep edge they take in its tail.", "The rest of the states lies in shells that aren't named, such as most elements' outer s, or in no orbital, as between the atoms. Most metals' empty p shells aren't projected on, so their neighbours' counts and shares take in part of that weight.", "The d shell of La is wide enough to take in part of the neighbours' states, so its weight in the filled states and at the Fermi level can be too high.", "The f shell of La is empty in the free atom, so its count is mixed in from other states, and its weight in the filled states and at the Fermi level depends much on the projection.", "These states are calculated without spin–orbit coupling, which would split Au 5d."], "caution": "Some of these results are doubtful; see the notes after them.", "values": {"filled_shells": {"La 5d": {"electrons_per_atom": 2.0, "centre_eV": -2.91, "lower_mark_eV": -7.6, "upper_mark_eV": -1.0}, "La 4f": {"electrons_per_atom": 0.2, "centre_eV": -2.09, "lower_mark_eV": -5.8, "upper_mark_eV": -0.7}, "Ag 4d": {"electrons_per_atom": 9.7, "centre_eV": -5.62, "lower_mark_eV": -6.0, "upper_mark_eV": -4.8}, "Au 5d": {"electrons_per_atom": 9.5, "centre_eV": -5.44, "lower_mark_eV": -6.2, "upper_mark_eV": -4.3}, "Ge 4s": {"electrons_per_atom": 1.4, "centre_eV": -8.79, "lower_mark_eV": -9.7, "upper_mark_eV": -4.1}, "Ge 4p": {"electrons_per_atom": 3.2, "centre_eV": -2.48, "lower_mark_eV": -5.9, "upper_mark_eV": -1.0}}, "states_at_the_fermi_level_per_eV_per_atom": 0.12, "mean_states_per_eV_per_atom_in_ranges_from_the_fermi_level": {"−1.5 to 0 eV": 0.48, "−0.3 to 0 eV": 0.039, "0 to 0.3 eV": 0.98, "0 to 1.5 eV": 0.75}, "shares_at_the_fermi_level_percent": {"La 5d": 66, "Ge 4p": 12, "La 4f": 4, "Ag 4d": 2, "Au 5d": 2, "Ge 4s": 1, "the rest": 13}, "states_at_the_fermi_level_per_eV_per_atom_of_its_element": {"La 5d": 0.23, "La 4f": 0.015, "Ag 4d": 0.015, "Au 5d": 0.013, "Ge 4s": 0.002, "Ge 4p": 0.043}}, "structure": {"cell": {"a": 4.524, "c": 8.123}, "sites": [["La", "1a", 0, 0, 0], ["La", "1a", 0, 0, 0.4976], ["Ag", "1b", "1/3", "2/3", 0.7378], ["Au", "1c", "2/3", "1/3", 0.238], ["Ge", "1b", "1/3", "2/3", 0.2759], ["Ge", "1c", "2/3", "1/3", 0.7729]], "relaxed_in": "r²SCAN", "starting_structure": "a calculated one from the Open Quantum Materials Database"}, "ground_state": {"method": "r²SCAN", "program": "our DFT code", "energy_above_hull_meV_per_atom": 2, "magnetic_order": "none"}, "notes_on_the_results": {"notes": ["Averaged over about 0.1 eV, the curve that gives the ranges' means has 0.264 at its own Fermi level, so the figures at the Fermi level depend much on how the states are smeared and sampled.", "Within 1.5 eV of the Fermi level the density of states, per eV and atom and averaged over about 0.1 eV, is highest (2.33) at the upper end of that range. Within 1.5 eV of the Fermi level it is lowest (0.036) at −0.20 eV."]}, "run_times": {"this_property": ["Our DFT code, r²SCAN single point with density of states (6 atoms, 405 k-points, 2,312-point k-mesh for the density of states): 22 s on 16 vCPUs (AMD EPYC)."]}}